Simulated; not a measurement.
{"formula": "Zn2Ti2SnO7", "space_group": "Cmcm", "property": "lattice thermal conductivity", "of": {"temperature_K": 300}, "method": {"name": "harmonic phonons by finite displacements in r²SCAN", "program": "Our DFT code for the forces and phonopy 4.13 for the interpolation, with our own scripts for the force constants and sums", "known_error": "In our tests of r²SCAN, 11 of 136 crystals with a measured structure had an imaginary mode, and in 7 crystals whose lowest mode was at 20i to 73i cm⁻¹, VASP's lay within 9 cm⁻¹ of it."}, "notes": ["The values leave out spin–orbit coupling.", "The remaining notes are on the crystal's structure and ground state.", "The gap in r²SCAN is typically 20 to 30% too narrow, by our tests."], "caution": "Some of these results are doubtful; see the notes after them.", "structure": {"cell": {"a": 14.017, "b": 7.145, "c": 6.522}, "sites": [["Zn", "8e", 0.1945, 0, 0], ["Ti", "8g", 0.1162, 0.3653, 0.25], ["Sn", "4c", 0, 0.8146, 0.25], ["O", "4c", 0, 0.5113, 0.25], ["O", "8g", 0.2301, 0.4868, 0.25], ["O", "16h", 0.1136, 0.2233, 0.0238]], "relaxed_in": "r²SCAN", "starting_structure": "a calculated one from the Alexandria database"}, "values": {"conductivity_W_per_m_K": null}, "ground_state": {"method": "r²SCAN", "program": "our DFT code", "energy_above_hull_meV_per_atom": 112, "magnetic_order": "none"}, "notes_on_the_results": {"notes": ["No conductivity was calculated, since the Boltzmann equation needs every phonon to be real.", "There are imaginary modes at 4 of the 6 wavevectors that were calculated. The lowest calculated mode is 28i cm⁻¹ at Γ. It has 69% of its kinetic energy on Sn and 17% on O, and moves the atoms mostly along c. Sn moves furthest. So the crystal would distort at 0 K, unless zero-point motion prevents it. Heat can make such a structure stable, which harmonic phonons can't show."]}, "run_times": {"this_property": ["Our DFT code, r²SCAN single point (24 atoms, 48 k-points): 28 s on 4 vCPUs (Intel Xeon).", "Our DFT code, r²SCAN single point, 92 runs: from 7 s (24 atoms, 48 k-points) to 52 s (48 atoms, 24 k-points) on 16 vCPUs, summing to 36 min.", "Our DFT code, r²SCAN DFPT permittivity and Born charges with their ground state (24 atoms, 48 k-points, further k-points of its own for the field's response): 15 s on 16 vCPUs (Intel Xeon).", "phonopy, phonon spectrum and thermal properties from given force constants (24 atoms): 17 s on 4 vCPUs (Intel Xeon).", "phonopy, phonon density of states from given force constants (24 atoms): 6 s on 4 vCPUs (Intel Xeon).", "Together these used 9.6 vCPU-hours."]}}